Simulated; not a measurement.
{"formula": "BeH2", "space_group": "Ibam", "property": "lattice thermal conductivity", "of": {"temperature_K": 300}, "method": {"name": "the phonons' Boltzmann equation with three-phonon, four-phonon and isotope scattering, and wave-like tunnelling between branches, on forces from r²SCAN", "program": "Our DFT code, phono3py 4.13 and FourPhonon 1.3, with our own scripts for the force constants", "known_error": "In our test of r²SCAN near 300 K on 44 crystals that are bonded in three dimensions, it lay typically 13% above single crystals' measured values and 50% above polycrystals', and one in ten was off by a factor of 2. None of those was a metal or a magnet, or held hydrogen."}, "notes": ["The conductivity is a mean over directions, for the perfect lattice as it is at 0 K, whether or not that survives to this temperature.", "The force constants were fitted to the forces in 78 randomly displaced supercells, with Born charges found by perturbation theory in our DFT code with r²SCAN.", "The strongest bonds set the cubic forces' share, which says little of a loosely held atom.", "The carriers' medians are weighted by the heat that each mode carries, and that of the free path needn't be the product of the other two. These medians follow whichever modes still carry the heat, so more scattering can raise them.", "Branches are counted from the lowest at each wavevector.", "The phonons' mesh has 450 wavevectors, and a listed mode's share of the heat is that of all its equivalent wavevectors together. The modes nearest Γ also stand for the longer waves that the mesh misses, so their shares, and those of the lowest frequencies, depend on the mesh. The four-phonon rates are sampled at random, so the lifetime and share of a mode that is scattered mostly that way can be far off.", "Tunnelling between branches is in the conductivity, and is left out of the shares of the heat and of the medians.", "Hydrogen's zero-point motion is large, and its effect on the force constants is left out. In our test, r²SCAN gave LiH 1.5 times its measured conductivity, and NaH 3 times a pressed pellet's.", "An element's sites are numbered in the order in which the structure lists them.", "Wavevectors q are in the reciprocal axes of the conventional cell.", "The remaining notes are on the crystal's structure and ground state.", "The gap in r²SCAN is typically 20 to 30% too narrow, by our tests."], "caution": "The crystal's structure or ground state is in some doubt; see the notes after the results.", "structure": {"cell": {"a": 4.102, "b": 8.953, "c": 7.635}, "sites": [["Be", "4a", 0, 0, 0.25], ["Be", "8j", 0.1225, 0.1681, 0], ["H", "8j", 0.2228, 0.8109, 0], ["H", "16k", 0.2252, 0.0883, 0.1518]], "relaxed_in": "r²SCAN", "starting_structure": "a measured one from the Crystallography Open Database"}, "values": {"conductivity_W_per_m_K": 15, "conductivity_by_axis_W_per_m_K": {"a": 11, "b": 16, "c": 18}, "isotopically_pure_conductivity_W_per_m_K": 15, "conductivity_in_100_nm_grains_W_per_m_K": 11, "conductivity_by_axis_within_one_100_nm_grain_W_per_m_K": {"a": 7.9, "b": 10, "c": 14}, "frequency_below_which_heat_is_carried_in_100_nm_grains_cm-1": {"50%": 167, "90%": 351}, "percent_of_heat_by_the_lowest_three_branches_in_100_nm_grains": 62, "lattice_thermal_diffusivity_mm2_per_s": 7.4, "isochoric_heat_capacity_MJ_per_m3_K": 2.05, "heat_carriers": {"median_free_path_nm": 29, "median_speed_km_per_s": 5.4, "median_lifetime_ps": 4.9, "percent_of_heat_capacity_that_carries_half_the_heat": 2.2}, "frequency_below_which_heat_is_carried_cm-1": {"50%": 137, "90%": 323}, "percent_of_heat_by_frequency_cm-1": {"0 to 50": 6, "50 to 100": 27, "100 to 150": 24, "150 to 200": 17, "200 to 250": 8, "250 to 300": 6, "300 to 350": 5, "350 to 400": 4, "over 400": 4}, "percent_of_heat_by_branch": {"1": 21, "2": 28, "3": 22, "4": 6, "5": 5, "6": 2, "7 to 54": 16}, "modes_that_carry_the_most_heat": [{"branch": 3, "at": "q = (0, 1/5, 0)", "equivalent_wavevectors": 2, "frequency_cm-1": 72, "speed_km_per_s": 9.5, "lifetime_ps": 35, "percent_of_heat": 4.4}, {"branch": 2, "at": "q = (0, 1/5, 1/5)", "equivalent_wavevectors": 4, "frequency_cm-1": 73, "speed_km_per_s": 5.9, "lifetime_ps": 25, "percent_of_heat": 2.5}, {"branch": 2, "at": "q = (1/9, 1/5, 0)", "equivalent_wavevectors": 4, "frequency_cm-1": 69, "speed_km_per_s": 5.6, "lifetime_ps": 27, "percent_of_heat": 2.4}, {"branch": 1, "at": "q = (1/9, 1/5, 1/5)", "equivalent_wavevectors": 8, "frequency_cm-1": 81, "speed_km_per_s": 5.3, "lifetime_ps": 14, "percent_of_heat": 2.1}, {"branch": 3, "at": "q = (0, 1/5, 1/5)", "equivalent_wavevectors": 4, "frequency_cm-1": 117, "speed_km_per_s": 10, "lifetime_ps": 7.3, "percent_of_heat": 2.0}, {"branch": 2, "at": "q = (1/9, 1/5, 1/5)", "equivalent_wavevectors": 8, "frequency_cm-1": 90, "speed_km_per_s": 5.8, "lifetime_ps": 11, "percent_of_heat": 1.9}, {"branch": 2, "at": "q = (0, 1/5, 0)", "equivalent_wavevectors": 2, "frequency_cm-1": 47, "speed_km_per_s": 6.2, "lifetime_ps": 34, "percent_of_heat": 1.8}, {"branch": 3, "at": "q = (1/9, 1/5, 1/5)", "equivalent_wavevectors": 8, "frequency_cm-1": 124, "speed_km_per_s": 8.5, "lifetime_ps": 4.7, "percent_of_heat": 1.7}], "heat_capacity_weighted_anharmonic_linewidth_percent_of_frequency": 2.5, "cubic_forces_at_classical_thermal_displacements_percent_of_harmonic": 22, "four_phonon_percent_of_heat_carrying_phonons_scattering": 33, "tunnelling_percent_of_conductivity": 4}, "ground_state": {"method": "r²SCAN", "program": "our DFT code", "energy_above_hull_meV_per_atom": 0, "magnetic_order": "none"}, "notes_on_the_results": {"notes": ["The conductivity would be 61% higher without four-phonon scattering, and unchanged in the relaxation-time approximation.", "Our own correction for the longest sound waves, which phono3py's mesh samples poorly, gives 12% of the conductivity.", "The grains' walls are taken to scatter every phonon. The conductivity in grains includes 0.55 W/(m K) of tunnelling, which was calculated again with the walls' scattering added to the modes' widths. The values by axis within one grain include tunnelling.", "Tunnelling isn't calculated again for the mean values without four-phonon scattering and with one isotope of each element, but is held at 0.55 W/(m K).", "By the fitted force constants, the lowest optical mode at Γ is 110 cm⁻¹, with 64% of its kinetic energy on Be (36% on Be2 and 28% on Be1) and 36% on H (18% on H1 and 18% on H2); and the lowest mode of the waves that double the cell, at q = (0, 1/2, 1/2), is 136 cm⁻¹, with 77% of its kinetic energy on Be (54% on Be2 and 22% on Be1) and 23% on H (14% on H2). A mode can be low because its atoms are heavy, so these shares needn't show which atom is held most loosely.", "A separate calculation of its harmonic spectrum, by frozen waves, found no imaginary mode at its own wavevectors.", "The remaining notes are on the crystal's structure and ground state.", "Only estimates put some other structures of this formula higher, so one may still be lower. They rest partly on a stored DFT result in ABINIT's r²SCAN, shifted by a fit to the scale of our DFT code's r²SCAN, and partly on a structure that a learned potential relaxed, and DFT didn't."]}, "run_times": {"this_property": ["Drawing of randomly displaced supercells: 2 s on 4 vCPUs (AMD EPYC).", "Our DFT code, r²SCAN single point, 68 runs: from 3 s (90 atoms, 2×2×2 k-mesh) to 12 s (90 atoms, 3×3×3 k-mesh) on 16 vCPUs, summing to 7.5 min.", "Our DFT code, r²SCAN single point, 14 runs (54 atoms, 12 k-points): 8 to 15 s each on 4 vCPUs (AMD EPYC), summing to 2.4 min.", "Our DFT code, r²SCAN DFPT permittivity and Born charges with their ground state (18 atoms, 81 k-points, further k-points of its own for the field's response): 7 s on 4 vCPUs (AMD EPYC 9R45).", "phono3py and FourPhonon, phonon Boltzmann transport with three-phonon scattering and randomly sampled four-phonon processes, after a fit of force constants to given forces (18 atoms, 450 three-phonon q-points): 4.1 min on 16 vCPUs (AMD EPYC).", "Together these used 3.3 vCPU-hours."]}}